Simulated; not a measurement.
{"formula": "MgZr3Co2", "space_group": "P4/mmm", "property": "plasma frequency and Fermi velocity", "method": {"name": "r²SCAN", "program": "The DFT code and BoltzTraP2 26.3.1", "known_error": "In our tests on 28 metals, its plasma frequencies missed the measured ones by 13% in the median and were mostly too high, most of all in the magnets Fe and FeSn, at 1.7 and 2.6 times the measured."}, "notes": ["BoltzTraP2 interpolated the bands from 11136 irreducible k-points. The sums over the Fermi surface are at 300 K, without spin–orbit coupling. The plasma frequency is Drude's, unscreened. All electrons are taken to have one mean free path λ, which isn't calculated. Correlations that make electrons heavier are left out.", "These are the figures of the magnetic order that is given, and can change much with that order.", "The remaining notes are on the crystal's structure and ground state.", "r²SCAN puts the magnetic metals Cr, Fe and Co too low in energy beside many of their compounds, so one that has been made can seem unstable, most of all where that element is among its competing phases.", "r²SCAN can give a metal moments that are too large, or that the real one lacks, and can choose the wrong order."], "values": {"plasma_frequency_eV": 2.62, "rms_fermi_velocity_1e5_m_per_s": 2.9, "resistivity_times_mean_free_path_1e-16_ohm_m2": 23.9, "lowest_plasma_frequency_eV": 1.24, "highest_plasma_frequency_eV": 3.09, "resistivity_times_mean_free_path_along_best_axis_1e-16_ohm_m2": 17.8, "resistivity_times_mean_free_path_along_worst_axis_1e-16_ohm_m2": 75.2}, "structure": {"cell": {"a": 3.214, "c": 10.74}, "sites": [["Mg", "1a", 0, 0, 0], ["Zr", "1d", 0.5, 0.5, 0.5], ["Zr", "2h", 0.5, 0.5, 0.2021], ["Co", "2g", 0, 0, 0.3496]], "relaxed_in": "r²SCAN", "starting_structure": "a calculated one from the Alexandria database"}, "ground_state": {"method": "r²SCAN", "program": "dft", "energy_above_hull_meV_per_atom": 48, "magnetic_order": "antiferromagnetic"}, "notes_on_the_results": {"notes": ["The plasma frequency is 3.09 eV in the ab plane and 1.24 along c, with a root mean square of 2.62. On their own k-mesh, these sums have 0.58 states per eV and atom at the Fermi level.", "The resistivity times λ is 17.8 × 10⁻¹⁶ Ω m² in the ab plane and 75.2 along c, with a harmonic mean of 23.9."]}, "run_times": {"this_property": ["r²SCAN single point with band energies, 42 runs (12 atoms, 484 k-points, spin-polarised): from 9 s (bands at 57 k-points) to 2.9 min (bands at 320 k-points) on 16 vCPUs, summing to 33 min.", "BoltzTraP2, band interpolation and Boltzmann transport, 5 runs (12 atoms, 16 bands): from 5 s (57 irreducible k-points) to 21 s (1,554 irreducible k-points) on 4 vCPUs (Intel Xeon), summing to 46 s.", "BoltzTraP2, band interpolation and Boltzmann transport, 2 runs (12 atoms, 16 bands): 1.7 min (4,305 irreducible k-points) and 11 min (11,136 irreducible k-points) on 32 vCPUs.", "Together these used 16 vCPU-hours."]}}